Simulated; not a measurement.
{"formula": "MnBPO4(OH)2", "space_group": "P3_221", "property": "magnetic ground state among collinear orders", "method": {"name": "r²SCAN+U (U = 1.7 eV on Mn)", "program": "dft", "known_error": "On oxides and halides with a U in our tests, it told rightly whether a magnet has a net moment or is an antiferromagnet in 158 of 184, missed measured ordered moments by 0.3 μB on average, and gave an order to 10 of 11 that really have none. Its competing phases and elements may have used any of our builds. Put on one zero, their energies agreed within 0.13 meV per atom in nine of ten, but about one magnetic run in fifty ended in another state."}, "notes": ["The moments are spins alone, and a site's is that within a sphere whose radius is about 0.4 of its atom's shortest bond.", "A label such as Mn1 counts that element's sites, in the structure's order.", "In our tests on oxides of divalent Mn or Ni, the gap in r²SCAN with a U was mostly too narrow, by up to 1.8 eV."], "caution": "Some of these results are doubtful; see the notes after them.", "values": {"magnetic_order": "ferrimagnetic", "kind_of_order_is_decided_in_this_method": true, "net_moment_μB_per_formula_unit": 0.0, "site_moments_μB": {"Mn1": 4.27, "Mn2": -4.32}, "list_of_orders": [{"order": "spins opposed in all of the Mn1–Mn2 pairs at 3.32 Å, none of the Mn1–Mn1 pairs at 4.60 Å and 1/3 of the Mn1–Mn2 pairs at 5.65 Å", "energy_meV_per_magnetic_atom": -1.8}, {"order": "the ground state's order (spins opposed in all of the Mn1–Mn2 pairs at 3.32 Å, none of the Mn1–Mn1 pairs at 4.60 Å and all of the Mn1–Mn2 pairs at 5.65 Å)", "energy_meV_per_magnetic_atom": -1.7}, {"order": "spins opposed in 2/3 of the Mn1–Mn2 pairs at 3.32 Å, none of the Mn1–Mn1 pairs at 4.60 Å and 2/3 of the Mn1–Mn2 pairs at 5.65 Å", "energy_meV_per_magnetic_atom": -1.3}, {"order": "parallel spins", "energy_meV_per_magnetic_atom": 0}]}, "structure": {"cell": {"a": 7.559, "c": 12.937}, "sites": [["Mn", "3a", 0.123, 0, "2/3"], ["Mn", "3b", 0.2557, 0, "1/6"], ["H", "6c", 0.024, 0.6262, 0.733], ["H", "6c", 0.285, 0.5995, 0.9291], ["B", "6c", 0.2404, 0.5483, 0.4621], ["P", "6c", 0.0881, 0.3334, 0.0986], ["O", "6c", 0.0137, 0.2248, 0.6657], ["O", "6c", 0.0453, 0.4571, 0.5173], ["O", "6c", 0.0773, 0.8658, 0.5101], ["O", "6c", 0.1544, 0.7507, 0.7249], ["O", "6c", 0.2087, 0.5852, 0.8659], ["O", "6c", 0.2454, 0.7146, 0.3975]], "relaxed_in": "r²SCAN+U (U = 1.7 eV on Mn)", "starting_structure": "a measured one from the Crystallography Open Database"}, "ground_state": {"method": "r²SCAN+U", "program": "dft", "energy_above_hull_meV_per_atom": 0}, "notes_on_the_results": {"notes": ["By their coarse meshes of k-points, the list's energies can be several meV off.", "Its opposed Mn moments are equal, as in an antiferromagnet, and it counts as ferrimagnetic only because no symmetry relates their sites. Spins are opposed in all of the Mn1–Mn2 pairs at 3.32 Å and in none of the Mn1–Mn1 pairs at 4.60 Å.", "No state is clearly lower than this one, of those found from 15 collinear starts. The list's distances and energies, per Mn, are from rougher runs with fewer k-points, on the structure relaxed from parallel spins. With the full k-points, and relaxed only where that promised a gain, this state lies 1.7 meV per Mn below parallel spins. Relaxing this order promised next to no gain, so its structure is the one to which the parallel start relaxed. The list leaves out further states, from −1.3 up."]}}